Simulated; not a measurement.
{"material": "amorphous La₂Hf₂O₇", "defect": "interstitial Na", "method": "These results are calculated by density functional theory, in the hybrid HSE06 unless a key names another functional. The film is modelled by 6 periodic cells, with no surface, which were chosen from 8 for a low energy and a wide gap. First the learned potential PET-MAD-S 1.6 quenched them from the melt at about 80 K/ps, with springs to keep hot anions from pairing. r²SCAN then aged each by keeping whichever of over 100 local disturbances lowered it, and r²SCAN+rVV10 relaxed it to zero stress. Plain r²SCAN then relaxed its atoms once more. Each site is a random hollow of a cell. The film only relaxes about the defect, and isn't melted or annealed with it, so an impurity that was there during growth may be bonded otherwise. The search can move the defect by a bond or more, and to another place at each charge. Our plane-wave PAW DFT code relaxed each charge at fixed volume and spin, first in r²SCAN (500 eV) from distorted starts and from the neighbouring charges' structures, and then in HSE06 (450 eV) from the best of those, at Γ. Spin–orbit coupling and zero-point motion are left out. Charged cells have Kumagai and Oba's correction, and vertical levels that of Gake et al., both in our own code, with the film's dielectric constants from perturbation theory in r²SCAN, at Γ in one to three of its cells.", "known_error": "In our tests, mostly on vacancies, H and main-group guests in oxides and nitrides, a site's thermodynamic level in HSE06 moved by 0.05 eV in VASP at the same structures (root mean square), by 0.2 in a cell four times as large, and by 0.2 with 60% more starts, which moved a mean of six sites by 0.1. Most hardly moved, and a few by 1 eV or more. Those starts moved HSE06's vertical levels by 0.4 eV, and formation energies in both HSE06 and r²SCAN by 0.2, apart from two sites in Si₃N₄. Where we compared them, HSE06's gaps of such cells lay from about 1.5 eV under measured ones (SiO₂ and AlN) to about 1 over (Nb₂O₅), so whether a level near an edge is in a real film's gap isn't settled.", "check_against_measurements": "In HSE06, eleven vertical levels in amorphous oxides were 0.9 eV from measured absorption, photoemission and detrapping energies (root mean square), which misses our bar of 0.6, though an absorption also has the attraction that these leave out. The error in a change was 1.2 eV, against 2.1 for predicting none. HSE06's thermodynamic levels in two silicate glasses failed against redox potentials in melts: under 80% of pairs were in order, and changes were worse than predicting none. A melt compensates each charge and these cells don't, and the errors follow the defect's charge, by about 1 eV for each unit.", "definitions": "A level is the Fermi level at which two relaxed charges are equal in energy, whatever barrier lies between them. A vertical level keeps the atoms of its first charge, and has no attraction between electron and hole. Each method's edges are its own highest filled and lowest empty levels of the same cell with nothing added. They can be tail states, and they and the film's own traps can lie on the miscoordinated atoms that a fast quench leaves. U is the level at which a charge gains an electron less that at which it loses one. It is given only at sites where every carrier is on or beside the defect, and the spin on the Na changes in both steps with no bond between anions made or broken, so its mean needn't be the difference of the mean levels. A carrier counts as spread if under about half of it lies in a sphere of 15 atoms' volume. So small a cell can't hold a shallow, hydrogen-like state. A state with no unpaired electron is spin-restricted. Each method has its own state of each charge, which is the lowest that it found, except that one with a spread carrier has to be 0.7 eV lower to count, and one with a carrier trapped elsewhere 0.5 eV. Charges that weren't tried can be lower, as the film itself can trap further carriers. A bond is any contact within 0.45 Å of the covalent radii's sum that no third atom bridges at over 80°. Formation energies have the Fermi level at the method's own valence edge, and exchange atoms with bcc Na. They leave out what the glass itself gained, where undoing the defect shows a gain. If the Na held all the change, its formal valence would be the charge. An atom's spin or share is that in its Voronoi cell.", "charges_tried": ["+1", "0"], "site": "5 of 6", "place_angstrom": [7.19, 6.03, 3.1], "the_host_cells_atoms_by_number_of_bonds_in_r2scan": {"Hf": {"5": 2, "6": 14, "7": 4}, "La": {"5": 2, "6": 7, "7": 5, "8": 5, "9": 1}, "O": {"3": 24, "4": 44, "5": 2}}, "structure_before_relaxing_made_from_the_r2scan_host": {"lattice_angstrom": [[11.899, -0.365, -0.231], [-0.368, 11.691, 0.046], [-0.236, 0.042, 11.936]], "positions_angstrom": {"Hf1": [4.36, 4.83, 10.42], "Hf2": [-0.36, 4.42, 7.81], "Hf3": [10.73, 1.44, 4.86], "Hf4": [8.72, 1.17, 11.61], "Hf5": [6.65, 6.74, 0.29], "Hf6": [11.74, 10.72, 6.38], "Hf7": [5.4, 2.03, 7.09], "Hf8": [2.79, 7.73, 11.57], "Hf9": [5.61, 8.45, 5.95], "Hf10": [6.0, 10.25, 0.56], "Hf11": [6.5, 5.55, 7.18], "Hf12": [2.76, 11.02, 0.64], "Hf13": [8.7, 8.66, 7.18], "Hf14": [7.12, 3.21, 9.58], "Hf15": [0.74, 11.74, 2.92], "Hf16": [0.23, 8.79, 0.29], "Hf17": [10.09, 6.16, 1.78], "Hf18": [4.62, 1.49, 10.52], "Hf19": [5.5, 7.94, 9.35], "Hf20": [1.85, 5.92, 2.36], "La21": [-0.14, 8.06, 8.84], "La22": [0.71, 4.79, 11.11], "La23": [3.4, 2.8, 1.83], "La24": [7.31, 3.71, 1.19], "La25": [11.99, 7.3, 4.8], "La26": [2.93, 6.33, 7.58], "La27": [9.12, 5.72, 10.31], "La28": [10.98, 2.93, 1.85], "La29": [7.02, 1.03, 3.57], "La30": [3.44, -0.05, 5.24], "La31": [1.87, 1.81, 8.21], "La32": [3.19, 10.28, 8.99], "La33": [7.8, 8.74, 3.3], "La34": [9.36, 0.71, 7.9], "La35": [5.45, 5.25, 4.05], "La36": [9.36, 4.45, 4.96], "La37": [8.66, 9.44, 10.55], "La38": [0.07, 0.48, 10.92], "La39": [1.88, 3.38, 5.0], "La40": [3.7, 8.69, 3.12], "O41": [1.29, 7.78, 7.06], "O42": [9.64, 0.12, 10.1], "O43": [6.62, 1.69, 10.95], "O44": [0.68, 1.42, 6.04], "O45": [7.0, 8.5, 1.05], "O46": [8.78, 3.09, 10.68], "O47": [7.85, 4.75, 8.45], "O48": [10.32, 2.72, 6.73], "O49": [5.09, 5.92, 8.73], "O50": [0.65, 10.6, 4.66], "O51": [2.71, 0.61, 10.42], "O52": [10.71, 8.88, 6.57], "O53": [8.85, 2.06, 4.51], "O54": [3.42, 2.11, 6.47], "O55": [6.28, 10.62, 2.55], "O56": [11.52, 3.2, 4.21], "O57": [5.49, 9.63, 10.47], "O58": [7.5, 9.18, 5.56], "O59": [4.84, 6.54, 6.11], "O60": [4.14, 9.15, 0.79], "O61": [2.59, 5.08, 9.62], "O62": [9.22, 4.46, 2.61], "O63": [2.23, 7.07, 4.05], "O64": [4.69, 6.82, 11.15], "O65": [7.81, 10.96, 0.09], "O66": [1.83, 11.06, 7.26], "O67": [4.22, 9.64, 5.16], "O68": [-0.05, 6.1, 2.98], "O69": [11.06, 9.44, 10.42], "O70": [7.27, 1.94, 8.03], "O71": [8.5, 1.77, 1.54], "O72": [8.41, 5.88, 0.6], "O73": [2.38, 1.5, 3.67], "O74": [8.27, 10.13, 8.27], "O75": [9.85, 11.44, 5.93], "O76": [7.48, 5.72, 5.44], "O77": [6.91, 7.59, 7.59], "O78": [1.32, 3.99, 1.63], "O79": [6.42, 4.71, 10.98], "O80": [11.2, 5.35, 9.08], "O81": [2.66, 5.85, 12.44], "O82": [10.92, 1.37, 0.15], "O83": [5.02, 3.19, 9.2], "O84": [7.24, 7.44, 10.39], "O85": [5.66, 3.89, 6.37], "O86": [4.77, 9.0, 7.75], "O87": [11.01, 5.53, 6.2], "O88": [10.32, 7.76, 0.46], "O89": [5.79, 7.75, 3.93], "O90": [1.85, 9.72, 11.23], "O91": [11.32, 0.68, 3.07], "O92": [0.34, 10.52, 1.32], "O93": [1.78, 7.91, 1.48], "O94": [3.21, 4.65, 3.4], "O95": [5.77, 2.87, 2.82], "O96": [1.49, 4.3, 7.12], "O97": [9.46, 7.66, 8.78], "O98": [2.02, 0.97, 1.05], "O99": [0.25, 3.07, 9.37], "O100": [-0.05, 0.22, 8.43], "O101": [5.94, 5.64, 1.81], "O102": [0.79, 7.34, 10.96], "O103": [4.95, 0.15, 0.26], "O104": [3.96, 3.14, 11.55], "O105": [9.7, 7.32, 3.42], "O106": [10.92, 4.94, 0.22], "O107": [3.21, 7.97, 9.54], "O108": [2.75, 10.79, 2.68], "O109": [4.66, 0.71, 8.61], "O110": [5.71, 0.85, 5.55], "Na111": [7.19, 6.03, 3.1]}}, "gap_in_hse06_ev": 5.45, "gap_in_r2scan_ev": 4.37, "levels": [{"charges": "+1/0", "above_valence_edge_in_hse06_ev": 4.92, "below_conduction_edge_in_hse06_ev": 0.53, "above_valence_edge_in_r2scan_ev": 4.02, "notes_on_hse06": ["Here a carrier lies mainly on the film's atoms beyond the defect's first neighbours at charge 0, in a trap that the film has anyway or that the defect made."]}], "states_in_hse06": [{"charge": "+1", "unpaired_electrons": 0, "lowest_of_the_charges_tried_at_fermi_levels": "below 4.92 eV", "formation_energy_in_r2scan_ev": -2.83, "correction_included_in_hse06_ev": 0.12, "bonds_of_the_added_Na": "O at 2.21, O at 2.29, O at 2.29, O at 2.43, O at 2.70 Å", "other_minima": [{"uncorrected_energy_over_this_in_hse06_ev": 0.24, "unpaired_electrons": 0}, {"uncorrected_energy_over_this_in_hse06_ev": 0.34, "unpaired_electrons": 0}], "unpaired_electrons_tried_in_either_method": [0], "starts": {"HSE06": 4, "r²SCAN": 10}, "largest_force_ev_per_angstrom": 0.013, "relaxed_positions_of_atoms_that_moved_over_0.15_angstrom": {"Hf3": [10.69, 1.29, 4.79], "Hf5": [6.73, 6.9, 0.45], "Hf10": [6.15, 10.25, 0.66], "Hf12": [2.92, 11.05, 0.58], "La33": [9.46, 9.69, 2.13], "La35": [5.28, 5.24, 4.12], "La36": [9.29, 4.28, 5.04], "La37": [8.62, 9.47, 10.33], "O43": [6.73, 1.59, 10.86], "O45": [7.24, 8.58, 1.32], "O55": [6.21, 10.87, 2.52], "O56": [11.47, 3.03, 4.08], "O57": [5.82, 9.61, 10.55], "O58": [7.48, 9.0, 5.48], "O59": [4.82, 6.51, 6.26], "O65": [8.13, 10.88, 0.32], "O88": [10.23, 7.9, 0.5], "O89": [5.44, 7.59, 4.04], "O90": [1.8, 9.74, 11.39], "O91": [11.11, 0.33, 3.05], "O92": [-0.18, 10.35, 1.6], "O98": [1.88, 0.78, 0.99], "O101": [6.05, 5.72, 1.93], "O103": [5.1, 0.13, 0.2], "O105": [9.84, 7.71, 3.21], "O107": [3.32, 8.04, 9.66], "Na111": [7.63, 7.49, 3.76]}}, {"charge": "0", "unpaired_electrons": 1, "carriers": "some trapped elsewhere in the film", "lowest_of_the_charges_tried_at_fermi_levels": "above 4.92 eV", "formation_energy_in_r2scan_ev": 1.19, "bonds_of_the_added_Na": "O at 2.22, O at 2.29, O at 2.30, O at 2.42 Å", "atoms_with_most_spin": [{"atom": "La33", "spin": 0.32, "from_the_added_atom_angstrom": 3.3, "bonds": "O at 2.35, O at 2.44, O at 2.50, O at 2.65, O at 2.72, O at 3.09 Å"}, {"atom": "La29", "spin": 0.17, "from_the_added_atom_angstrom": 5.3, "bonds": "O at 2.28, O at 2.34, O at 2.35, O at 2.47, O at 2.81 Å"}, {"atom": "Hf3", "spin": 0.12, "from_the_added_atom_angstrom": 6.0, "bonds": "O at 1.99, O at 2.00, O at 2.02, O at 2.05, O at 2.18, O at 2.76 Å"}], "other_minima": [{"uncorrected_energy_over_this_in_hse06_ev": 0.08, "unpaired_electrons": 1}, {"uncorrected_energy_over_this_in_hse06_ev": 0.16, "unpaired_electrons": 1}], "unpaired_electrons_tried_in_either_method": [1], "starts": {"HSE06": 4, "r²SCAN": 24}, "largest_force_ev_per_angstrom": 0.033, "relaxed_positions_of_atoms_that_moved_over_0.15_angstrom": {"Hf3": [10.52, 1.12, 4.65], "Hf5": [6.7, 6.89, 0.46], "Hf12": [2.89, 11.03, 0.53], "La33": [9.38, 9.89, 2.24], "La35": [5.26, 5.23, 4.15], "La36": [9.32, 4.24, 5.07], "La37": [8.64, 9.45, 10.37], "La39": [1.64, 3.29, 4.99], "O44": [0.54, 1.33, 5.91], "O45": [7.18, 8.59, 1.31], "O48": [10.28, 2.74, 6.87], "O53": [8.72, 1.96, 4.69], "O55": [5.85, 10.79, 2.5], "O56": [11.31, 2.93, 4.09], "O57": [5.78, 9.62, 10.53], "O58": [7.49, 8.98, 5.5], "O59": [4.82, 6.52, 6.27], "O62": [9.21, 4.59, 2.73], "O65": [8.07, 10.91, 0.37], "O75": [9.81, 11.31, 6.0], "O88": [10.28, 7.69, 0.28], "O89": [5.48, 7.57, 4.06], "O91": [11.15, 0.33, 2.92], "O92": [-0.24, 10.28, 1.61], "O94": [3.07, 4.56, 3.44], "O98": [1.86, 0.74, 0.96], "O101": [5.99, 5.72, 1.94], "O103": [5.06, 0.12, 0.12], "O105": [9.85, 7.76, 3.12], "O108": [2.65, 10.73, 2.56], "Na111": [7.68, 7.46, 3.8]}}]}